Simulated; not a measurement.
{"formula": "Cd4Te2SeS", "space_group": "I-42m", "property": "point defect", "of": {"defect": "Cd vacancy"}, "method": {"name": "r²SCAN+rVV10 supercell at one k-point, searched from several starting structures in PBEsol, corrected for its size, and set against HSE06's band edges", "program": "VASP 6.6.1, with our DFT code for the band edges and the permittivity, and pydefect 0.10.1 for the correction", "known_error": "This sort of defect wasn't checked systematically, but donors' levels deeper than 0.1 eV were 0.4 eV from measured ones on average, and anion vacancies' 0.6 eV; formation energies were 0.5 eV off for Schottky and Frenkel pairs, nearly all in halides, and a like calculation of neutral oxygen vacancies was 0.8 eV off."}, "notes": ["Charges from +4 to −2 were calculated, in a supercell of 48 atoms whose images lie 11.7 Å apart. There, at one mean-value k-point, away from Γ, VASP relaxed 33 defect structures with PBEsol, and then, with r²SCAN+rVV10, the best at each charge that the defect held. A relaxation stops, often at its first step in the second functional, once it is predicted to gain under 4 meV more in the first or 8 meV in the second, and that gain is counted. One that runs out of steps may have up to 50 meV left. The size correction (after Kumagai and Oba) uses a static permittivity of 10.2 to 10.3 by axis.", "The remaining notes are on the crystal's structure and ground state.", "Without spin–orbit coupling, a narrow gap in r²SCAN+rVV10 of a compound of Sb, Te, Hg or Tl can be too wide as well as too narrow.", "With spin–orbit coupling a gap in r²SCAN+rVV10 is usually too narrow, so it needn't be nearer the real one than the gap without."], "caution": "Some of these results are doubtful; see the notes after them.", "structure": {"cell": {"a": 6.262, "c": 12.422}, "sites": [["Cd", "8i", 0.2426, 0.2426, 0.3871], ["Te", "4d", 0, 0.5, 0.25], ["Se", "2a", 0, 0, 0], ["S", "2b", 0, 0, 0.5]], "relaxed_in": "r²SCAN+rVV10", "starting_structure": "a calculated one from the Alexandria database"}, "values": {"host_band_gap_eV": 1.38, "stable_charges": [2, 0, -2], "further_charges_may_be_stable": true, "transition_levels": [{"charges": "+2/0", "above_valence_band_eV": 0.12, "below_conduction_band_eV": 1.26}, {"charges": "0/-2", "above_valence_band_eV": 0.69, "below_conduction_band_eV": 0.69}], "formation_energy_with_fermi_level_at_valence_band_top_eV": {"+3": 1.91, "+2": 1.5, "+1": 2.26, "0": 1.74, "-1": 2.49, "-2": 3.12}, "formation_energy_with_fermi_level_in_mid_gap_eV": 1.74, "growth_for_these_energies": {"favours_the_defect": "most", "chemical_potentials_from_elements_at_0_K_eV": {"Cd": -1.03}, "in_equilibrium_with": ["the phases into which the crystal would decompose, in its place", "elemental Te", "solid CdTe from the Materials Project"]}, "opposite_growth": {"chemical_potentials_from_elements_at_0_K_eV": {"Cd": 0.0}, "in_equilibrium_with": ["the phases into which the crystal would decompose, in its place", "elemental Cd"], "adds_to_formation_energy_eV": 1.03}, "capture_of_a_carrier": {"charge_before": -1, "captures": "electron", "zero_phonon_line_eV": 0.75, "relaxation_energy_eV": 0.17, "mean_phonon_energy_meV": 16, "huang_rhys_factor": 10.5, "classical_barrier_to_nonradiative_capture_eV": 0.5, "emission_peak_if_radiative_eV": 0.58, "emission_width_at_300_K_eV": 0.22}}, "ground_state": {"method": "r²SCAN+rVV10", "program": "our DFT code", "energy_above_hull_meV_per_atom": 26, "magnetic_order": "none"}, "notes_on_the_results": {"notes": ["Aligned by the mean electrostatic potential, HSE06's valence-band top lies 0.25 eV below r²SCAN+rVV10's, and its conduction-band bottom 0.22 eV above r²SCAN+rVV10's, whose gap is 0.91 eV with the supercell's settings. These values leave out spin–orbit coupling, which narrows the ground state's gap by 0.21 eV. Unless it is said below, a deep level stays put while those edges move, so its depth changes by that edge's shift.", "The level (+2/0) takes more than one electron at once (negative U), and there the charge +1 lies 0.64 eV higher. The level (0/−2) takes more than one electron at once, but there the charge −1 lies 0.06 eV higher, so near that a negative U isn't shown.", "At a charge of −2, its nearest S (at first 2.57 Å away) moves about 0.05 Å inwards, its nearest Se (at first 2.68 Å away) moves about 0.15 Å inwards, and its 2 nearest Te (at first 2.79 Å away) move about 0.35 Å inwards. At a charge of 0, its nearest S (at first 2.57 Å away) moves about 0.1 Å inwards, its nearest Se (at first 2.68 Å away) moves about 0.1 Å inwards, and its 2 nearest Te (at first 2.79 Å away) move about 0.65 Å inwards, and two Te have formed a bond of 2.85 Å. At a charge of +2, one Te atom nearby moves 3.3 Å, into the empty site, and then has 1 S at 2.73 Å, 1 Se at 2.78 Å and 1 Te at 2.82 Å.", "These energies put the crystal 26 meV per atom above its competing phases of other formulas, which is within the functional's error, so it is taken as level with them, which narrows the chemical potentials' range or fixes them.", "At a charge of −1 the defect can capture an electron from the conduction-band bottom, which frees 0.75 eV. The atoms then move, by 3.1 amu^½ Å in mass-weighted distance, and give 0.17 eV to phonons, so the emission peaks at 0.58 eV. Of that relaxation, 0.07 eV is the correction for the cell's size, mostly for the ions' polarisation beyond it. The motion and its forces are only those within the cell. By the forces that set off that motion, the phonons' mean energy is 16 meV, and so the Huang–Rhys factor is 11. That makes the band 0.12 eV wide at half its height in the cold, and 0.22 eV at 300 K. The two states' parabolas cross 0.50 eV up, which is the classical barrier to capture without light. Any error in HSE06's gap passes into these energies. This capture is at the level (−1/−2), 0.63 eV above the valence-band top and 0.75 eV below the conduction-band bottom. That isn't among the levels above, since the state at a charge of −1 misses being stable by 0.06 eV where it comes nearest. In that state, with one unpaired electron and 58% of the atoms' spin on two Te, its nearest S (at first 2.57 Å away) moves about 0.05 Å inwards, its nearest Se (at first 2.68 Å away) moves about 0.1 Å inwards, and its 2 nearest Te (at first 2.79 Å away) move about 0.4 Å inwards. Stiff modes rule the phonons' mean energy, so the Huang–Rhys factor is a lower bound. In our tests in GaN, this method's emission peaks were 0.15 to 0.9 eV too low.", "At a charge of 0 at least one starting structure didn't settle, or rearranged the whole cell, and is left out. At a charge of 0 or above, the vacancy's holes can bond the anions around it in many ways. So further starting structures brought those anions together, or moved one towards the empty site. The most promising new structures, if any, were also relaxed in r²SCAN+rVV10, and count where it finds them clearly lower. A still lower one isn't ruled out. That near the valence-band top, and at so high a charge, (+2/0) may not lie in the gap at all, given the error of the correction for the cell's size.", "With the Fermi level at the valence-band top, the formation energy is 2.51 eV at a charge of +4. By these runs that charge is never stable, and in a larger cell the defect may not keep it.", "At a charge of +3, where it isn't stable, the last carriers may be the band's own, which only so small a cell holds near the defect. The level (+2/0) lies inside r²SCAN's own valence band, and would leave the gap if it moved with that edge to HSE06's. At a charge of +2 it has in effect become Te on Cd's site beside a vacancy of Te. No barrier to that change was calculated, so a plain vacancy may persist, with other levels. Only the nearest neighbours are listed, so longer bonds may be left out."]}, "run_times": {"this_property": ["Our DFT code, r²SCAN single point, 2 runs (8 atoms): 8 s (36 k-points) and 11 s (147 k-points) on 4 vCPUs (Intel Xeon).", "Our DFT code, r²SCAN single point with band energies, 3 runs (8 atoms): from 9 s (5×5×5 k-mesh, bands at 3 k-points) to 32 s (5×5×5 k-mesh, bands at 61 k-points) on 4 vCPUs (Intel Xeon), summing to 52 s.", "Our DFT code, HSE06 single point with band energies (8 atoms, 75 k-points, bands at 1 k-point): 85 s on 16 vCPUs (Intel Xeon).", "Our DFT code, r²SCAN DFPT Γ-point phonons, permittivity and Born charges with their ground state (8 atoms, 5×5×5 k-mesh, 9×9×9 k-mesh for the density and further k-points of its own for the field's response): 3.0 min on 4 vCPUs (Intel Xeon 6975P-C).", "pydefect, finite-size charge corrections, 30 runs: 2 to 4 s each on 4 vCPUs, summing to 78 s.", "Its runs, timed or not, include those on the perfect crystal, and any on an element, but not those behind its hull of competing phases."]}}